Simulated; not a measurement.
{"formula": "LiCoO2", "space_group": "R-3m", "property": "the bulk modulus, at the volume where the RPA's energy is least", "method": {"name": "the RPA on the bulk modulus, starting from the crystal as relaxed in r²SCAN+U (U = 2.3 eV on Co)", "program": "VASP 6.6.1; our DFT code", "by_quantity": ["bulk modulus: RPA; Reuss's bound; only a stand-in for this quantity"], "in_general": "Exact exchange plus correlation in the random-phase approximation (RPA), on r²SCAN's orbitals, at five volumes, without vibrations. The ground state's own method gives the curve's shape. Against measurements listed by Goldzak et al. (2022) and Levämäki et al. (2014), it missed on average by 2% for seven simple insulators, 4% for ten nonmagnetic transition metals and 7% for five soft metals. r²SCAN missed by 3, 8 and 6%. VASP gives the exchange and correlation energies, or our DFT code for a soft metal, and in a check the other repeats them. Our own scripts choose the cells, combine and extrapolate the runs, and fit the curve.", "caveats": ["The error is judged from the energies' scatter and their changes with the settings, and from the error of the volume, on which a modulus depends steeply. It leaves out the RPA's own error."]}, "notes": ["VASP calculated the energy by the RPA, with exact exchange, on r²SCAN's orbitals, at 6.52, 7.21, 7.96, 8.80 and 9.73 Å³ per atom. The cell's shape changes as it does under a slight pressure in r²SCAN+U. At each volume, r²SCAN+U relaxed the atoms.", "The error is judged from the energies' scatter and their changes with the settings, and from the error of the volume, on which a modulus depends steeply. It leaves out the RPA's own error. The calculations went as far as 125 k-points."], "values": {"bulk_modulus_by_the_RPA_in_GPa": "149 (Reuss's bound; only a stand-in for this quantity)"}, "structure": {"cell": {"a": 2.807, "c": 14.002}, "sites": [["Li", "3a", 0, 0, 0], ["Co", "3b", 0, 0, 0.5], ["O", "6c", 0, 0, 0.2398]], "relaxed_in": "r²SCAN+U (U = 2.3 eV on Co)", "starting_structure": "a measured one from the Crystallography Open Database"}, "notes_on_the_results": {"notes": ["Bulk modulus by the RPA: 149 ± 9 GPa, at zero pressure and without vibrations. That is at 8.04 Å³ per atom, where its energy is least.", "From the same cells r²SCAN+U gives 158 GPa, at its own 7.96 Å³ per atom. The two methods' own moduli differ by no more than the error, so this doesn't settle which is the larger.", "Both methods' values here are for a cell whose shape is free, which is Reuss's bound. This crystal yields unevenly, so in r²SCAN+U Hill's mean, which a ground state's stiffness gives, is about 4% higher. That difference comes from the definition, and not from the method.", "At those volumes the RPA's energy lies 194, 49, 0, 28 and 117 meV per atom above the lowest of them, and r²SCAN+U's figures are 185, 43, 0, 36 and 135.", "r²SCAN+U's curve is scaled and tilted to fit the RPA's energies, which scatter about it by 0.2 meV per atom. The symmetry is kept, so nothing here tests whether the crystal is stable."], "on_the_method": {"uncertainty_of_the_calculation": {"bulk modulus": "8 GPa"}}}, "run_times": {"this_calculation": ["Our DFT code, r²SCAN+U relaxation in a fixed cell, 7 runs (4 atoms, 1,323 k-points): from 8 s (1 step) to 15 s (3 steps) on 4 vCPUs (Intel Xeon), summing to 85 s."]}}